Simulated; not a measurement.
{"formula": "Co4Pt", "space_group": "I4/m", "property": "magnetic moments under pressure", "method": {"name": "r²SCAN, from cells of slightly less and more volume with the shape and atoms relaxed, at 0 K", "program": "dft", "known_error": "In our tests of r²SCAN on three strongly magnetic metals, the net moment's fall with pressure was within 12% of the measured one in two of them, but three times too small in YFe₂, and in 29 crystals whose d ln m/d ln V was 1 or more, another meta-GGA found no magnetic order in half, and typically differed by a factor of two in the rest."}, "notes": ["The values leave out spin–orbit coupling.", "The remaining notes are on the crystal's structure and ground state.", "r²SCAN puts the magnetic metals Cr, Fe and Co too low in energy beside many of their compounds, so one that has been made can seem unstable, most of all where that element is among its competing phases.", "r²SCAN can give a metal moments that are too large, or that the real one lacks, and can choose the wrong order."], "structure": {"cell": {"a": 5.739, "c": 3.606}, "sites": [["Co", "8h", 0.192, 0.4047, 0], ["Pt", "2a", 0, 0, 0]], "relaxed_in": "r²SCAN", "starting_structure": "a calculated one from the Alexandria database"}, "values": {"log_moment_slope_with_log_volume": 0.46, "hydrostatic_bulk_modulus_GPa": 206}, "ground_state": {"method": "r²SCAN", "program": "dft", "energy_above_hull_meV_per_atom": 58, "magnetic_order": "ferromagnetic"}, "notes_on_the_results": {"notes": ["With 2% less and more volume (steps of 0.02 in ln V), and the shape and atoms relaxed, in the same magnetic order, the pressure changes by +4.28 and −3.95 GPa, which is a bulk modulus of 206 GPa. Each 1% of volume changes a by 0.37% and c by 0.25%.", "The integral of the spin density's size, which is 1.83 μB per atom, changes by −1.04% when squeezed and by +0.80% when stretched, so d ln m/d ln V is 0.46. The net moment changes by −0.096 and +0.069 μB per formula unit."]}, "run_times": {"this_property": ["r²SCAN relaxation in a fixed cell, 5 runs (5 atoms, 1,440 k-points, spin-polarised): from 15 s (1 step) to 20 s (3 steps) on 16 vCPUs (AMD EPYC), summing to 90 s."]}}